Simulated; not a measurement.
{"formula": "C11H20Cl3GaN2", "space_group": "P-1", "property": "effective masses", "method": {"name": "r²SCAN+rVV10 without spin–orbit coupling or phonons, as the bare bands' conductivity masses, averaged over each edge's carriers at 300 K", "program": "The DFT code and BoltzTraP2 26.3.1"}, "notes": ["A carrier's mass is the harmonic mean over directions.", "The distance to the next band is the least at one k-point, among the states within 0.1 eV of the edge.", "A density-of-states mass gives the effective density of states at 300 K, and can lie under the conductivity mass where a band isn't parabolic.", "Coordinates of k are in the reciprocal axes of the conventional cell.", "The remaining notes are on the crystal's structure and ground state.", "In a crystal of molecules, the gap in r²SCAN+rVV10 was typically 35 to 45% narrower than by G₀W₀ in our tests."], "structure": {"cell": {"a": 9.128, "b": 9.344, "c": 10.21, "alpha": 99.92, "beta": 97.83, "gamma": 117.96}, "sites": [["N", "2i", 0.1584, 0.1777, 0.2755], ["N", "2i", 0.249, 0.001, 0.2524], ["H", "2i", 0.0064, 0.2265, 0.0545], ["H", "2i", 0.0475, 0.6266, 0.5981], ["H", "2i", 0.0549, 0.6399, 0.8531], ["H", "2i", 0.06, 0.2871, 0.4886], ["H", "2i", 0.0891, 0.8727, 0.7536], ["H", "2i", 0.1108, 0.7464, 0.1735], ["H", "2i", 0.1638, 0.4277, 0.1607], ["H", "2i", 0.1766, 0.472, 0.4369], ["H", "2i", 0.214, 0.8026, 0.4221], ["H", "2i", 0.28, 0.6749, 0.3281], ["H", "2i", 0.3048, 0.6964, 0.0729], ["H", "2i", 0.3315, 0.8845, 0.0376], ["H", "2i", 0.3412, 0.6734, 0.6451], ["H", "2i", 0.4011, 0.5267, 0.3958], ["H", "2i", 0.428, 0.4915, 0.227], ["H", "2i", 0.4042, 0.8182, 0.805], ["H", "2i", 0.4004, 0.8846, 0.6532], ["H", "2i", 0.4292, 0.8885, 0.4071], ["H", "2i", 0.4849, 0.8886, 0.1676], ["H", "2i", 0.4278, 0.4994, 0.6363], ["Ga", "2i", 0.137, 0.1655, 0.782], ["C", "2i", 0.0365, 0.2402, 0.2697], ["C", "2i", 0.0391, 0.319, 0.1509], ["C", "2i", 0.0593, 0.35, 0.4081], ["C", "2i", 0.1066, 0.0123, 0.2471], ["C", "2i", 0.245, 0.8385, 0.2217], ["C", "2i", 0.2953, 0.8, 0.3537], ["C", "2i", 0.3346, 0.272, 0.3008], ["C", "2i", 0.3489, 0.8285, 0.1196], ["C", "2i", 0.392, 0.1598, 0.2872], ["C", "2i", 0.4372, 0.4568, 0.3235], ["C", "2i", 0.4296, 0.8037, 0.7033], ["Cl", "2i", 0.1847, 0.4224, 0.8044], ["Cl", "2i", 0.2379, 0.1069, 0.6086], ["Cl", "2i", 0.288, 0.1664, 0.9687]], "relaxed_in": "r²SCAN+rVV10", "starting_structure": "a measured one from the Crystallography Open Database"}, "values": {"electron_mass_mₑ": 6.5, "electron_masses_by_direction_mₑ": {"at 18° from b": 4.1, "at 10° from the normal to the bc plane": 7.4, "at 13° from c": 12}, "electron_density_of_states_mass_mₑ": 5.8, "effective_density_of_conduction_states_at_300_K_per_cm3": 3.5e+20, "conduction_bottom_at": "zone-boundary point k = (0.5, 0, 0)", "distance_to_the_next_conduction_band_eV": 0.0, "hole_mass_mₑ": 11, "hole_masses_by_direction_mₑ": {"at 26° from [111]": 5.5, "at 16° from c": 15, "at 9° from [1−10]": 32}, "hole_density_of_states_mass_mₑ": 7.1, "effective_density_of_valence_states_at_300_K_per_cm3": 4.8e+20, "valence_top_at": "zone-boundary point k = (0.5, −0.5, 0)", "distance_to_the_next_valence_band_eV": 0.01}, "ground_state": {"method": "r²SCAN+rVV10", "program": "dft", "energy_above_hull_meV_per_atom": 102, "magnetic_order": "none"}, "notes_on_the_results": {"notes": ["The remaining notes are on the crystal's structure and ground state.", "Its volume ends 8% smaller than in the measured structure from which it began. The calculation leaves out thermal and zero-point expansion."], "on_the_method": {"known_error": "We have no test on crystals of molecules or on bands as narrow as its electrons' and holes', whose masses depend strongly on the functional, and whose real carriers often hop as small polarons."}}, "run_times": {"this_property": ["r²SCAN+rVV10 single point with band energies, 5 runs (74 atoms, 18 k-points): from 19 s (bands at 51 k-points) to 2.8 min (bands at 320 k-points) on 16 vCPUs, summing to 5.9 min.", "BoltzTraP2, band interpolation and Boltzmann transport (74 atoms, 4 bands, 400 irreducible k-points): 4 s on 4 vCPUs (Intel Xeon).", "Together these used 94 vCPU-minutes."]}}